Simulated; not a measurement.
{"formula": "YAg3", "space_group": "Pmmn", "property": "orbital make-up of the electronic states", "method": {"name": "r²SCAN, with Löwdin's projections of the states", "program": "our DFT code", "known_error": "In our tests on 61 crystals, our DFT code and VASP agreed within 0.05 eV on a centre and 1 point on a share nine times in ten, but another choice of orbitals often changes a share by 10 to 60% of itself, and typically moves a centre by 0.1 eV, or by 0.3 for an early metal's d and 0.7 for a metal's p."}, "notes": ["Our DFT code projects the states on free atoms' orbitals, made orthogonal by Löwdin's method, and our own script averages over energy, so counts and shares are approximate.", "A shell's centre is the mean energy of the middle 80% of its filled states, over all its element's atoms, and its marks are the means around their 10% and 90% points. Its count includes its share of the bonds, so a formally empty shell has one too.", "Energies are from the Fermi level, and states are counted down to −12 eV, or −17 for Y 4d. A shell may have gaps between its marks, so its centre is a mean and needn't be a level. Weight in a distant band can pull a mark far out, and the centre too.", "Densities of states are of both spins, and are converged to about 5%, except beside narrow peaks and in dips. Those at the Fermi level are averaged over about 0.1 eV, so beside a steep edge they take in its tail.", "The d shell of Y is wide enough to take in part of the neighbours' states, so its weight in the filled states and at the Fermi level can be too high."], "caution": "Some of these results are doubtful; see the notes after them.", "structure": {"origin_choice": 2, "cell": {"a": 4.996, "b": 6.177, "c": 5.206}, "sites": [["Y", "2a", 0.25, 0.25, 0.1516], ["Ag", "2b", 0.25, 0.75, 0.1857], ["Ag", "4e", 0.25, 0.5055, 0.6582]], "relaxed_in": "r²SCAN", "starting_structure": "a calculated one from the Alexandria database"}, "values": {"filled_shells": {"Y 4d": {"electrons_per_atom": 2.3, "centre_eV": -2.29, "lower_mark_eV": -5.8, "upper_mark_eV": -0.2}, "Ag 4d": {"electrons_per_atom": 9.8, "centre_eV": -5.05, "lower_mark_eV": -6.0, "upper_mark_eV": -4.1}}, "states_at_the_fermi_level_per_eV_per_atom": 0.41, "mean_states_per_eV_per_atom_in_ranges_from_the_fermi_level": {"−1.5 to 0 eV": 0.4, "−0.3 to 0 eV": 0.46, "0 to 0.3 eV": 0.37, "0 to 1.5 eV": 0.4}, "shares_at_the_fermi_level_percent": {"Y 4d": 53, "Ag 4d": 7, "the rest": 40}, "states_at_the_fermi_level_per_eV_per_atom_of_its_element": {"Y 4d": 0.86, "Ag 4d": 0.038}}, "ground_state": {"method": "r²SCAN", "program": "our DFT code", "energy_above_hull_meV_per_atom": 12, "magnetic_order": "none"}, "notes_on_the_results": {"notes": ["Within 1.5 eV of the Fermi level the density of states, per eV and atom and averaged over about 0.1 eV, is highest (0.53) at +0.50 eV. Within 1.5 eV of the Fermi level it is lowest (0.33) at +1.15 eV.", "The rest of the states lies in shells that aren't named, such as most elements' outer s, or in no orbital, as between the atoms. At the Fermi level it is so large that the named shells are a poor description. Most metals' empty p shells aren't projected on, so their neighbours' counts and shares take in part of that weight.", "The remaining notes are on the crystal's structure and ground state.", "Learned potentials relaxed some other structures of this formula and put them higher, and DFT didn't calculate them, so one may still be lower."]}, "run_times": {"this_property": ["Our DFT code, r²SCAN single point with density of states (8 atoms, 294 k-points, 1,859-point k-mesh for the density of states): 20 s on 16 vCPUs (AMD EPYC)."]}}